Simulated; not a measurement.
{"formula": "Pd6PtGe2", "space_group": "R-3m", "property": "Bader charges", "method": {"name": "r²SCAN, with Bader's analysis of the density", "program": "our DFT code", "known_error": "In our tests on over 100 crystals, our DFT code's and VASP's mean charges of an element differed by 0.01 e in the median, and by about 0.3 e at most, in perchlorates, where our DFT code's match a calculation with all the electrons."}, "notes": ["Sites are numbered by element in the order of the structure's list, and are given only where an element's atoms differ by 0.05 e or more.", "A Bader charge is not an oxidation state: in a salt it's usually smaller, and in an alloy it also counts how the atoms share the space.", "Our own script averages the atoms' charges, and gives any maximum of the density on a bond between two like atoms of a non-metal or metalloid to those atoms.", "Electrons between the atoms, as in an electride, count as an atom's unless the density has a maximum there.", "The values leave out spin–orbit coupling."], "structure": {"cell": {"a": 4.346, "c": 25.447}, "sites": [["Pd", "6c", 0, 0, 0.1947], ["Pd", "6c", 0, 0, 0.3013], ["Pd", "6c", 0, 0, 0.4159], ["Pt", "3a", 0, 0, 0], ["Ge", "6c", 0, 0, 0.0988]], "relaxed_in": "r²SCAN", "starting_structure": "a calculated one from the Alexandria database"}, "values": {"mean_charges_e": {"Pd": -0.11, "Pt": -0.39, "Ge": 0.53}, "charges_of_unlike_sites_e": {"Pd1": -0.16, "Pd2": -0.02, "Pd3": -0.17}, "mean_basin_volumes_Å3": {"Pd": 16.1, "Pt": 16.9, "Ge": 12.7}}, "ground_state": {"method": "r²SCAN", "program": "our DFT code", "energy_above_hull_meV_per_atom": 74, "magnetic_order": "none"}, "run_times": {"this_property": ["Our DFT code, r²SCAN single point with Bader charges (9 atoms, 722 k-points): 45 s on 4 vCPUs (Intel Xeon)."]}}